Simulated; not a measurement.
{"molecule": "Se(NMe2)", "what": "The cross section and rate for the ionisation of (dimethylamido)selenium by electrons, with its polarisability, in the gas", "formula": "C2H6NSe", "ligands": {"NMe2": "dimethylamido"}, "about": "Each species is calculated as one molecule in vacuum, in its lowest form found. Molecules are chosen to fill series, and some have never been made.", "series": ["The ions of M(NMe2), in the gas", "The ions of SeX, in the gas"], "method": {"structure": "The lowest form found of the neutral, a doublet, from starts that the learned potential OrbMol-v2 proposed. It was relaxed in ωB97X-D3(BJ), in PySCF.", "cross_section": "The binary-encounter-Bethe (BEB) model of Kim and Rudd (Phys. Rev. A 50, 3954), a formula with no fitted constant, on the binding and kinetic energies of Hartree–Fock orbitals from PySCF 2.15.1. Those are in def2-TZVP. The level with the largest share (96%) of the orbital that ωB97X-D3(BJ)'s ion lacks is moved to ωB97M-V's vertical ionisation energy, as is any that lies above that, and the others keep Hartree–Fock's energies, which are often too deep. The rates depend strongly on those levels, so they're rougher than the peak. It's the total over all the ions that a collision gives, but leaves out excitation followed by autoionisation. Orbitals of like energies are listed together. Atoms beyond Ne have that basis uncontracted, and SBKJC core potentials, after Huo and Kim (Chem. Phys. Lett. 319, 576). Ionisation from those cores is left out.", "on_G₀W₀'s_levels": "The same sum, on ωB97X-D3(BJ)'s orbitals in that basis, with their binding energies from PySCF's G₀W₀ (density-fitted, by analytic continuation), and with no level moved. Each estimates a band of the photoelectron spectrum, without spin–orbit coupling, though beyond about 20 eV a real band often breaks up into satellites. Levels that DFT puts deeper than 40 eV only keep DFT's energies, and are marked so. A level's make-up is Löwdin's, in the free atoms' orbitals. Each spin has levels of its own, which only roughly stand for the ion's multiplets.", "dipole_and_polarisability": "ωB97M-V without its VV10 term, in PySCF, with all electrons in x2c-TZVPPall and diffuse functions. The polarisability is the electronic part alone, from the dipole in small static fields."}, "checks_against_measurements": ["On 13 measured peak cross sections of main-group molecules (etchants, CO2 and halides of Si, Ga, Ge and Sn), BEB on Hartree–Fock's levels is off by a mean of 1.54 Å² (20.6%), and it misses the limits that were set beforehand (20% in values, 50% in their differences, and 85% of those with the right sign). Its mean signed error is -9.8%, and its largest is 3.71 Å². Its differences between related molecules are 38% off, and 10 of the 11 that are clearly not zero have the right sign. On those 13, BEB on G₀W₀'s levels is off by 22.7%, and misses the limits too. On 7 more (alcohols, oxides of nitrogen and C2H2), which are too few to judge, the two are off by 12.5% and 20.6%, or 16.1% and 19.5% with a rough value for SiMe4.", "The rates, and the cross sections away from the peak, aren't checked.", "On 240 measured photoelectron bands up to 20 eV, of 50 small closed-shell molecules with no metal (matched in order), G₀W₀ is off by a mean of 0.24 eV (1.6%) and at most 1.0 eV, which passes the limit of 3% that was set beforehand. On 58 measured first bands of closed shells, many with heavy atoms, G₀W₀ is off by a mean of 0.15 eV (1.3%) and at most 0.5 eV, which passes the limit of 3% that was set beforehand. Radicals' aren't checked.", "On 16 measured polarisabilities (of hydrides, halides, three metallocenes and OsO4), ωB97M-V is off by a mean of 0.31 Å³ (3.6%), which passes the limit of 6% that was set beforehand, as do its trends. It had no case like this one, so this counts as unchecked."], "vertical_ionisation_energy_eV": {"ωB97M-V": 7.81, "PBE0-D3(BJ)": 7.82, "r²SCAN-D4": 7.76, "B2GP-PLYP-D3(BJ)": 7.63, "CCSD(T)": 7.57}, "Hartree–Fock_orbitals_[binding_eV,kinetic_eV,electrons]": [[8.7, 17.3, 1], [9.0, 17.5, 1], [9.0, 30.2, 1, "moved to the ionisation energy"], [9.7, 31.6, 1], [12.5, 30.6, 1], [13.4, 32.2, 1], [13.8, 33.6, 1], [14.6, 33.4, 2], [15.2, 27.7, 2], [16.9, 25.2, 2], [17.2, 26.5, 1], [17.2, 34.5, 2], [18.0, 29.3, 1], [20.9, 31.0, 1], [21.9, 32.6, 1], [25.1, 27.7, 1], [25.8, 24.4, 1], [26.5, 37.5, 2], [33.2, 44.6, 1], [34.1, 46.8, 1], [306.4, 435.9, 4], [424.5, 601.9, 2]], "BEB_cross_section_Å²": {"8 eV": 0.0228, "10 eV": 0.581, "12 eV": 1.45, "15 eV": 2.72, "20 eV": 5.18, "30 eV": 8.74, "50 eV": 11.5, "70 eV": 11.9, "100 eV": 11.4, "200 eV": 8.83, "500 eV": 5.08, "1000 eV": 3.05}, "its_peak": {"eV": 68, "Å²": 11.9}, "BEB_rate_coefficient_for_Maxwellian_electrons_m³_per_s": {"kT = 2 eV": {"value": 7.1e-16, "with_the_methods'_highest_and_lowest_ionisation_energies": [7.1e-16, 7.6e-16]}, "kT = 3 eV": {"value": 4.2e-15, "with_the_methods'_highest_and_lowest_ionisation_energies": [4.2e-15, 4.4e-15]}, "kT = 5 eV": {"value": 2.1e-14, "with_the_methods'_highest_and_lowest_ionisation_energies": [2.1e-14, 2.2e-14]}, "kT = 10 eV": {"value": 9.4e-14, "with_the_methods'_highest_and_lowest_ionisation_energies": [9.3e-14, 9.5e-14]}}, "on_G₀W₀'s_levels": {"G₀W₀_levels_[binding_eV,kinetic_eV,electrons,make-up]": [[7.9, 31.5, 1, "61% Se 4p, 31% N 2p"], [8.3, 17.7, 1, "96% Se 4p"], [8.6, 17.8, 1, "96% Se 4p"], [9.8, 31.2, 1, "48% N 2p, 32% Se 4p"], [11.2, 30.7, 1, "37% N 2p, 37% Se 4p"], [12.9, 33.5, 1, "25% Se 4p, 25% N 2p"], [13.1, 34.0, 1, "26% C 2p, 25% N 2p"], [13.9, 33.6, 2, "55% C 2p, 33% H 1s"], [14.5, 28.3, 2, "59% C 2p, 38% H 1s"], [16.0, 26.4, 3, "45% C 2p, 22% H 1s"], [16.0, 35.6, 2, "44% C 2p, 30% N 2p"], [16.3, 28.3, 1, "46% C 2p, 27% N 2p"], [19.1, 33.7, 1, "24% H 1s, 24% Se 4s"], [19.6, 34.5, 1, "26% H 1s, 23% Se 4s"], [22.4, 25.5, 2, "40% Se 4s, 25% N 2p"], [23.6, 38.7, 2, "47% C 2s, 30% H 1s"], [28.8, 46.3, 2, "48% N 2s, 20% C 2s"], [280.5, 435.5, 4, "99% C 1s", "DFT's"], [393.5, 601.4, 2, "100% N 1s", "DFT's"]], "BEB_cross_section_Å²": {"8 eV": 0.0068, "10 eV": 0.686, "12 eV": 1.62, "15 eV": 3.09, "20 eV": 5.89, "30 eV": 9.81, "50 eV": 12.7, "70 eV": 13.1, "100 eV": 12.4, "200 eV": 9.55, "500 eV": 5.47, "1000 eV": 3.28}, "its_peak": {"eV": 66, "Å²": 13.1}, "BEB_rate_coefficient_for_Maxwellian_electrons_m³_per_s": {"kT = 2 eV": 8.1e-16, "kT = 3 eV": 4.8e-15, "kT = 5 eV": 2.4e-14, "kT = 10 eV": 1e-13}, "agreement": "Its first level, at 7.94 eV, is 1% above ωB97M-V's vertical ionisation energy without its spin–orbit shift. Its peak is 10% above that on Hartree–Fock's levels, and its rate at kT = 3 eV is 14% above theirs."}, "in_ωB97M-V": {"dipole_moment_D": 2.55, "mean_polarisability_Å³": 10.2}, "atoms_in_ωB97X-D3(BJ)_Å": "Se 0.000 0.000 0.000; C 0.387 -1.981 1.982; N 0.801 -1.416 0.713; C 1.930 -2.067 0.079; H -0.467 -1.429 2.366; H 0.110 -3.034 1.856; H 1.207 -1.928 2.708; H 2.812 -2.019 0.729; H 2.153 -1.575 -0.864; H 1.702 -3.123 -0.109", "run_times": ["ωB97X-D3(BJ) relaxations of a neutral species, with its vibrations, and its single points in four functionals and with spin–orbit coupling, and its ions at that structure, its Hartree–Fock orbitals and its dipole in small fields, in PySCF (10 atoms): 899 s on 4 vCPUs (AMD EPYC).", "ωB97X-D3(BJ) single points of a neutral and its cation, with the neutral's Hartree–Fock orbitals and G0W0 levels, in PySCF (10 atoms): 81 s on 4 vCPUs (AMD EPYC)."]}